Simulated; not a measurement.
{"formula": "CaAgP3O9", "space_group": "P-1", "property": "refractive index and optical absorption", "method": {"name": "r²SCAN by independent particles, moved to HSE06's gap, without excitons, local fields, phonons or spin–orbit coupling", "program": "dft", "known_error": "In our tests on 54 crystals with direct gaps over 1.2 eV, it missed the refractive index measured below the gap by 3% on average, while Abbe numbers were about a quarter too high, and absorption near the edge was often only half the measured."}, "notes": ["The remaining notes are on the crystal's structure and ground state.", "r²SCAN puts Cu's and Ag's filled d levels too high, so such a compound's gap is typically 0.8 to 1.5 eV too narrow, and can close."], "caution": "Some of these results are doubtful; see the notes after them.", "values": {"refractive_index_at_long_wavelengths": 1.64, "electronic_permittivity": 2.7, "refractive_index_at_589_nm": 1.66, "refractive_index_at_589_nm_by_polarisation": {"at 36° from a": 1.64, "at 44° from c": 1.66, "at 41° from b": 1.67}, "birefringence_at_long_wavelengths": 0.025, "birefringence_at_589_nm": 0.026, "abbe_number": 72, "onset_of_direct_absorption_at_1_per_μm_eV": 5.87, "onset_above_band_gap_eV": 0.81, "onset_of_direct_absorption_at_10_per_μm_eV": 7.87, "direct_absorption_at_589_nm_per_μm": 0, "efficiency_of_an_ideal_solar_cell_0.5_μm_thick_by_direct_absorption_percent": 0.0}, "structure": {"cell": {"a": 6.735, "b": 6.982, "c": 7.732, "alpha": 83.08, "beta": 82.16, "gamma": 83.71}, "sites": [["Ag", "2i", 0.0173, 0.1045, 0.1628], ["Ca", "2i", 0.4929, 0.7713, 0.8655], ["P", "2i", 0.1218, 0.609, 0.2227], ["P", "2i", 0.3223, 0.8277, 0.4448], ["P", "2i", 0.3274, 0.2972, 0.7802], ["O", "2i", 0.1155, 0.3632, 0.7173], ["O", "2i", 0.1776, 0.7566, 0.0712], ["O", "2i", 0.182, 0.4005, 0.2074], ["O", "2i", 0.1953, 0.6648, 0.3975], ["O", "2i", 0.2834, 0.8336, 0.6383], ["O", "2i", 0.2944, 0.009, 0.3242], ["O", "2i", 0.3273, 0.1113, 0.9011], ["O", "2i", 0.4125, 0.4539, 0.8528], ["O", "2i", 0.4483, 0.2641, 0.5917]], "relaxed_in": "r²SCAN", "starting_structure": "a guess, made by putting other elements into another crystal's structure, and relaxing or resizing it with learned potentials"}, "ground_state": {"method": "r²SCAN", "program": "dft", "energy_above_hull_meV_per_atom": 0, "magnetic_order": "none"}, "notes_on_the_results": {"notes": ["Every transition is moved up by 1.43 eV, which makes the least direct gap 5.21 eV, as in HSE06. The band gap in HSE06 is 5.06 eV, and without phonons nothing is absorbed between the two.", "The transition across r²SCAN's least direct gap, at Γ, is forbidden or nearly so: its Kane energy 2|p|²/m is under 0.01 eV. The first transition at that point whose mean Kane energy is 1 eV or more lies 2.50 eV higher.", "Direct absorption that is under 1 per μm, but can still matter in a thick piece, begins at the least direct gap of 5.21 eV.", "Some polarisation reaches 1 per μm at 5.75 eV, and at 6.65 eV all of them do, a spread of 0.90 eV. The first polarisation lies at 23° from b and the last at 22° from a, 79° apart.", "Up to 12 eV, the mean ε₂, smoothed, has a peak of 3.4 at 11.5 eV.", "Spin–orbit coupling, which is left out, narrows the band gap by 0.06 eV, and may move the onsets by as much.", "The onsets share the error of HSE06's gap. In our tests on crystals other than halides to which it gave 4 to 6 eV, HSE06 missed 14 measured band gaps by 0.4 eV on average, nearly always too narrow, and 28 edges of absorption by as much, either way."]}, "run_times": {"this_property": ["HSE06 single point (28 atoms, 16 k-points): 20 s on 16 vCPUs (AMD EPYC).", "r²SCAN single point with independent-particle optics, 2 runs (28 atoms, 48 k-points): 16 s (1 k-point for the optics, 57 empty bands) and 4.5 min (89 empty bands) on 16 vCPUs (AMD EPYC).", "Together these used 82 vCPU-minutes."]}}